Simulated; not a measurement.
{"material": "amorphous Be₀.₈Ti₀.₂O₁.₂ on InGaAs₂", "family": "amorphous insulators on silicon, germanium and other cubic channels", "design": {"channel": "InGaAs2", "host": "Be", "guest": "Ti", "share": 0.2, "nitrogen": 0}, "what": "one periodic stack of amorphous Be₀.₈Ti₀.₂O₁.₂ and InGaAs₂(001), with two interfaces", "formula": "Be68Ga24In24Ti17As40O114", "method": "A stack is periodic, with two abrupt interfaces on InGaAs₂(001), and has no native oxide, interlayer, hydrogen or fixed charge. Both of the channel's faces end in Ga and In. The insulator has just enough extra anions to take the electrons of the faces' cut bonds. The channel is an unstrained, ordered cell of eight atoms, and not a random alloy. The insulator was melted and quenched between the faces by the learned potential PET-MAD, with every mass set to 25 u, under restraints that keep the channel whole, its back bonds free of anions, the anions apart and the film unpolarised. Then r²SCAN relaxed it for up to about eight steps at one k-point, with the channel's inner planes held, and lined up the two sides by the potentials at their atoms. The insulator's edges are medians over 6 cells of the glass alone, which PET-MAD quenched and r²SCAN relaxed. They are from PBE0 with 1/ε∞ of exact exchange, in one snapshot of PET-MAD's zero-point and 300 K vibrations. The channel's edges are HSE06's at r²SCAN's lattice, with the valence edge raised as spin–orbit coupling raises r²SCAN's. The code is our DFT code, but for the channel's lattice and spin–orbit shift and the glass's ε∞, which are VASP's.", "check_against_measurements": {"summary": "This method failed its check, against internal photoemission from one group on 12 channels and photoemission from seven groups on silicon. Between channels, a change in the insulator's conduction edge over the channel's valence edge was 0.68 eV off (root mean square), where 0.5 was allowed and predicting no change gives 0.70. A change of insulator was 0.69 eV off for electrons, against 0.64, and 0.87 for holes, against 0.92. Without silica, both were about twice as far off as predicting no change. Against internal photoemission, the conduction edges of insulators other than silica lay 0.5 eV too low on silicon, on average, and 0.5 eV too high on germanium. Barriers for holes were 0.7 eV too high on average, and Al₂O₃'s and HfO₂'s on silicon 0.9 to 2.3 eV too high. Nine of the alloy channels weren't compared, SiGe among them. The channel's gap, which the barrier for electrons subtracts, is unchecked, as are the density, the permittivity and the bonds.", "properties": {}}, "caveats": ["The potential feels no long-range field, and it sets where the ions near the interface end up, and so the interface's dipole. Melting eight pairs again in r²SCAN moved their mean barriers by up to 0.7 eV, and the standard errors leave that out.", "A stack has a gap if r²SCAN gives it over 0.3 eV at its one k-point. The others are averaged in, and the mean is unsound if they are the majority.", "By our own rule, a cell is partly crystallised if its cations' strongest Bragg peak is over half a perfect crystal's. Glassy ones have 0.15 to 0.4 of it, and some lie between.", "The hybrid's gaps of these glasses can miss those of real films by about 2 eV either way. Silica's is 9.9 eV against a measured 8.9 (Afanas'ev and Stesmans, 2000)."], "this_stack": {"electron_barrier_ev": 2.3, "hole_barrier_ev": 3.302, "r2scan_gap_at_one_k_point_ev": 1.375}, "mean_of_all_stacks": {"electron_barrier_ev": 2.353, "hole_barrier_ev": 3.252, "percent_with_a_gap": 100.0}, "partly_crystallised": false, "strongest_bragg_peak_of_the_cations": 0.2, "mean_atom_of_the_channel_faces": {"bonds_to_insulator_anions": 2.188, "bonds_to_insulator_cations": 0.375, "bonds_along_the_face": 0.0, "share_with_under_four_bonds": 0.0}, "largest_force_left_ev_angstrom": 0.155, "quench_ps": 15.0, "structure_from_learned_potential": {"lattice_angstrom": [[11.782, 0.0, 0.0], [0.0, 11.782, 0.0], [0.0, 0.0, 31.86]], "sites_fractional": [["Ga", 0.0272, 0.0009, 0.4675], ["In", 0.2614, 0.2685, 0.4565], ["Ga", 0.9826, 0.4915, 0.456], ["In", 0.2974, 0.7827, 0.4687], ["Ga", 0.4988, 0.007, 0.4512], ["In", 0.7849, 0.2524, 0.4589], ["Ga", 0.5046, 0.4496, 0.4699], ["In", 0.7633, 0.8074, 0.4754], ["As", 0.1128, 0.3809, 0.4125], ["As", 0.3786, 0.132, 0.4102], ["As", 0.1289, 0.8678, 0.4215], ["As", 0.4072, 0.6288, 0.423], ["As", 0.6262, 0.3644, 0.4163], ["As", 0.911, 0.121, 0.415], ["As", 0.6251, 0.8785, 0.4147], ["As", 0.8725, 0.6441, 0.4222], ["Ga", 0.0046, 0.2533, 0.3674], ["In", 0.2442, 0.9959, 0.3693], ["Ga", 0.0001, 0.7501, 0.3727], ["In", 0.2616, 0.5153, 0.3733], ["Ga", 0.5032, 0.2525, 0.3679], ["In", 0.759, 0.0074, 0.37], ["Ga", 0.5028, 0.7493, 0.371], ["In", 0.7515, 0.5084, 0.3719], ["As", 0.1151, 0.125, 0.3236], ["As", 0.385, 0.375, 0.3236], ["As", 0.1151, 0.625, 0.3236], ["As", 0.385, 0.875, 0.3236], ["As", 0.6151, 0.125, 0.3236], ["As", 0.885, 0.375, 0.3236], ["As", 0.6151, 0.625, 0.3236], ["As", 0.885, 0.875, 0.3236], ["Ga", 0.0, 0.0, 0.2773], ["In", 0.25, 0.25, 0.2773], ["Ga", 0.0, 0.5, 0.2773], ["In", 0.25, 0.75, 0.2773], ["Ga", 0.5, 0.0, 0.2773], ["In", 0.75, 0.25, 0.2773], ["Ga", 0.5, 0.5, 0.2773], ["In", 0.75, 0.75, 0.2773], ["As", 0.1151, 0.375, 0.2311], ["As", 0.385, 0.125, 0.2311], ["As", 0.1151, 0.875, 0.2311], ["As", 0.385, 0.625, 0.2311], ["As", 0.6151, 0.375, 0.2311], ["As", 0.885, 0.125, 0.2311], ["As", 0.6151, 0.875, 0.2311], ["As", 0.885, 0.625, 0.2311], ["Ga", 0.0, 0.25, 0.1849], ["In", 0.25, 0.0, 0.1849], ["Ga", 0.0, 0.75, 0.1849], ["In", 0.25, 0.5, 0.1849], ["Ga", 0.5, 0.25, 0.1849], ["In", 0.75, 0.0, 0.1849], ["Ga", 0.5, 0.75, 0.1849], ["In", 0.75, 0.5, 0.1849], ["As", 0.1151, 0.125, 0.1387], ["As", 0.385, 0.375, 0.1387], ["As", 0.1151, 0.625, 0.1387], ["As", 0.385, 0.875, 0.1387], ["As", 0.6151, 0.125, 0.1387], ["As", 0.885, 0.375, 0.1387], ["As", 0.6151, 0.625, 0.1387], ["As", 0.885, 0.875, 0.1387], ["Ga", 0.0, 0.001, 0.0909], ["In", 0.2512, 0.2413, 0.0911], ["Ga", 0.0046, 0.4945, 0.0936], ["In", 0.2563, 0.7443, 0.0937], ["Ga", 0.5012, 0.0019, 0.0908], ["In", 0.7429, 0.2554, 0.0921], ["Ga", 0.503, 0.4973, 0.0922], ["In", 0.7544, 0.7516, 0.0932], ["As", 0.1219, 0.3747, 0.0464], ["As", 0.3653, 0.0992, 0.0401], ["As", 0.1246, 0.8638, 0.0459], ["As", 0.396, 0.6281, 0.0467], ["As", 0.6003, 0.3667, 0.043], ["As", 0.8818, 0.1358, 0.0459], ["As", 0.64, 0.8959, 0.0472], ["As", 0.888, 0.6193, 0.0497], ["Ga", 0.9739, 0.2864, 0.0025], ["In", 0.2585, 0.9405, 0.9844], ["Ga", 0.0415, 0.702, 0.0081], ["In", 0.269, 0.4915, 0.0015], ["Ga", 0.441, 0.254, 0.9986], ["In", 0.7557, 0.0263, 0.9908], ["Ga", 0.5317, 0.7557, 0.0099], ["In", 0.7449, 0.5022, 0.0055], ["Ti", 0.9291, 0.1074, 0.758], ["O", 0.8889, 0.4219, 0.7767], ["O", 0.7761, 0.5445, 0.9404], ["Be", 0.9235, 0.4906, 0.738], ["O", 0.6013, 0.628, 0.7347], ["O", 0.7308, 0.3675, 0.8302], ["O", 0.0843, 0.8682, 0.6874], ["Be", 0.3701, 0.7017, 0.8174], ["Ti", 0.9989, 0.8817, 0.9288], ["O", 0.7263, 0.7502, 0.8535], ["O", 0.8992, 0.5645, 0.6299], ["Be", 0.5541, 0.0516, 0.5828], ["Be", 0.8399, 0.4225, 0.5289], ["Be", 0.1978, 0.4561, 0.8046], ["O", 0.5047, 0.9363, 0.5624], ["O", 0.1724, 0.1945, 0.5964], ["O", 0.2146, 0.3259, 0.8022], ["Be", 0.0117, 0.0703, 0.9612], ["O", 0.4375, 0.3826, 0.8697], ["Be", 0.6546, 0.4741, 0.8266], ["O", 0.9104, 0.7794, 0.6039], ["Be", 0.0451, 0.5617, 0.6162], ["O", 0.1111, 0.9911, 0.9536], ["O", 0.3385, 0.5739, 0.8351], ["Be", 0.168, 0.1637, 0.6448], ["O", 0.516, 0.4137, 0.5949], ["O", 0.3889, 0.3709, 0.7511], ["O", 0.4853, 0.6429, 0.5662], ["O", 0.0713, 0.0529, 0.7287], ["O", 0.9172, 0.8136, 0.8119], ["Ti", 0.5433, 0.5581, 0.6204], ["Ti", 0.5091, 0.3362, 0.9145], ["O", 0.4464, 0.0916, 0.7002], ["Ti", 0.9672, 0.2178, 0.893], ["Be", 0.3866, 0.9893, 0.5292], ["O", 0.3852, 0.1267, 0.5259], ["O", 0.9101, 0.9732, 0.6546], ["Be", 0.8119, 0.5641, 0.5914], ["Be", 0.8189, 0.0659, 0.6704], ["O", 0.2609, 0.5302, 0.539], ["Be", 0.2232, 0.7874, 0.8884], ["Be", 0.508, 0.6112, 0.7], ["O", 0.166, 0.6586, 0.7145], ["O", 0.4683, 0.8917, 0.643], ["Be", 0.3191, 0.4699, 0.7292], ["Be", 0.8519, 0.5439, 0.7948], ["O", 0.8888, 0.7541, 0.6895], ["O", 0.4797, 0.1923, 0.9455], ["Be", 0.6744, 0.5227, 0.7182], ["O", 0.6206, 0.3996, 0.7353], ["O", 0.1304, 0.5073, 0.8426], ["Be", 0.7681, 0.2768, 0.6569], ["O", 0.8801, 0.3926, 0.4846], ["Be", 0.5667, 0.0078, 0.8531], ["Be", 0.4139, 0.7777, 0.6567], ["Be", 0.0792, 0.2972, 0.607], ["Be", 0.6403, 0.1732, 0.634], ["O", 0.5525, 0.4684, 0.9409], ["O", 0.6492, 0.7524, 0.5252], ["Be", 0.9893, 0.7139, 0.7924], ["Be", 0.8058, 0.3301, 0.7929], ["O", 0.0572, 0.5691, 0.4984], ["O", 0.8263, 0.1847, 0.8725], ["Ti", 0.5644, 0.8431, 0.779], ["O", 0.2725, 0.9773, 0.5552], ["O", 0.2987, 0.7902, 0.846], ["Be", 0.3049, 0.6749, 0.7138], ["O", 0.6493, 0.279, 0.8993], ["O", 0.7792, 0.1635, 0.6277], ["O", 0.1896, 0.6586, 0.9], ["Be", 0.0991, 0.626, 0.9338], ["O", 0.0738, 0.2605, 0.6604], ["O", 0.9249, 0.6281, 0.7621], ["O", 0.488, 0.8786, 0.7309], ["O", 0.6453, 0.5652, 0.8682], ["Be", 0.9496, 0.253, 0.6778], ["Be", 0.3162, 0.0863, 0.709], ["Ti", 0.6316, 0.5911, 0.9281], ["O", 0.2307, 0.2922, 0.5217], ["O", 0.9094, 0.9858, 0.9617], ["O", 0.8872, 0.9455, 0.7362], ["Be", 0.9251, 0.6996, 0.6463], ["O", 0.4043, 0.9201, 0.4864], ["O", 0.3289, 0.556, 0.62], ["O", 0.6027, 0.1483, 0.5566], ["O", 0.0028, 0.201, 0.9522], ["Ti", 0.0174, 0.95, 0.8446], ["O", 0.018, 0.4705, 0.7025], ["O", 0.1017, 0.863, 0.8826], ["O", 0.7042, 0.9583, 0.5247], ["O", 0.3281, 0.7933, 0.5963], ["O", 0.5303, 0.4819, 0.8031], ["Be", 0.8615, 0.6602, 0.7203], ["Be", 0.2241, 0.5898, 0.8614], ["O", 0.7594, 0.3407, 0.5553], ["O", 0.5663, 0.0722, 0.6292], ["O", 0.12, 0.0892, 0.5028], ["Be", 0.7614, 0.3212, 0.8742], ["O", 0.008, 0.5255, 0.9201], ["Ti", 0.448, 0.8525, 0.9166], ["O", 0.2233, 0.0749, 0.6708], ["O", 0.2663, 0.9623, 0.7333], ["Be", 0.6082, 0.6341, 0.5423], ["O", 0.1457, 0.9415, 0.8082], ["Be", 0.7035, 0.1456, 0.8932], ["O", 0.5216, 0.9387, 0.8165], ["Ti", 0.9582, 0.9252, 0.6037], ["Be", 0.1022, 0.3931, 0.6723], ["Be", 0.3455, 0.8517, 0.7314], ["O", 0.2314, 0.7378, 0.5295], ["O", 0.3096, 0.7465, 0.7692], ["O", 0.1159, 0.719, 0.7977], ["O", 0.6265, 0.6595, 0.982], ["O", 0.2805, 0.167, 0.7504], ["Be", 0.4278, 0.8808, 0.5978], ["O", 0.8828, 0.3966, 0.9819], ["Be", 0.0523, 0.7414, 0.5972], ["O", 0.8891, 0.5742, 0.8433], ["O", 0.8842, 0.1585, 0.7022], ["O", 0.8945, 0.8903, 0.8849], ["Ti", 0.6053, 0.3931, 0.5506], ["O", 0.6704, 0.0813, 0.8506], ["Be", 0.4305, 0.4804, 0.8369], ["O", 0.9033, 0.9262, 0.4925], ["Be", 0.2257, 0.8572, 0.568], ["Be", 0.8846, 0.4593, 0.9373], ["O", 0.8762, 0.3738, 0.8975], ["O", 0.5977, 0.5186, 0.5134], ["O", 0.3522, 0.4193, 0.4753], ["O", 0.5274, 0.3156, 0.5121], ["O", 0.7989, 0.1445, 0.5141], ["O", 0.3199, 0.7834, 0.6888], ["O", 0.5802, 0.1123, 0.4816], ["Be", 0.6131, 0.8734, 0.5391], ["Be", 0.1918, 0.6593, 0.7652], ["O", 0.0445, 0.31, 0.8566], ["O", 0.0268, 0.0817, 0.8757], ["Be", 0.5459, 0.085, 0.931], ["Be", 0.5118, 0.4082, 0.7623], ["Be", 0.1395, 0.5267, 0.7174], ["Be", 0.3014, 0.2858, 0.7683], ["Be", 0.1594, 0.6151, 0.5284], ["O", 0.8917, 0.0312, 0.5691], ["O", 0.5017, 0.9941, 0.8978], ["O", 0.0667, 0.6275, 0.5706], ["O", 0.0699, 0.6804, 0.6425], ["O", 0.5964, 0.4972, 0.6704], ["Be", 0.1063, 0.2667, 0.8164], ["O", 0.5025, 0.6783, 0.6554], ["Ti", 0.224, 0.1363, 0.5426], ["Be", 0.8863, 0.4806, 0.6703], ["Be", 0.6001, 0.3737, 0.689], ["O", 0.5253, 0.7073, 0.8115], ["Be", 0.5086, 0.1818, 0.5181], ["Ti", 0.9913, 0.4743, 0.8676], ["O", 0.6401, 0.2771, 0.662], ["Ti", 0.1751, 0.0605, 0.7686], ["O", 0.1005, 0.8647, 0.5882], ["O", 0.2064, 0.5181, 0.7623], ["O", 0.2244, 0.4425, 0.6878], ["Be", 0.6678, 0.0885, 0.5178], ["Be", 0.2111, 0.8122, 0.8083], ["O", 0.8114, 0.5379, 0.7075], ["O", 0.2944, 0.8531, 0.9269], ["Be", 0.1275, 0.7466, 0.6806], ["O", 0.8677, 0.5375, 0.5483], ["Be", 0.9838, 0.5812, 0.5376], ["Be", 0.7579, 0.6219, 0.8449], ["Be", 0.9509, 0.8809, 0.6942], ["O", 0.8794, 0.0165, 0.8096], ["O", 0.0076, 0.7436, 0.952], ["Be", 0.8484, 0.9018, 0.7835], ["Be", 0.7556, 0.9362, 0.7267], ["O", 0.675, 0.0804, 0.9378], ["Be", 0.8339, 0.0028, 0.5238], ["O", 0.679, 0.5767, 0.5884], ["O", 0.8683, 0.3508, 0.6636], ["Ti", 0.8406, 0.1963, 0.5716], ["O", 0.7029, 0.006, 0.6919], ["Be", 0.8364, 0.8124, 0.8529], ["Be", 0.1577, 0.9759, 0.6966], ["Be", 0.5981, 0.7036, 0.8571], ["O", 0.3882, 0.5749, 0.7152], ["O", 0.1451, 0.6064, 0.9815], ["O", 0.1132, 0.4422, 0.6225], ["O", 0.9655, 0.267, 0.581], ["O", 0.716, 0.8764, 0.7675], ["O", 0.4728, 0.8625, 0.9717], ["Be", 0.7876, 0.1151, 0.8273], ["Ti", 0.3358, 0.6426, 0.573], ["O", 0.5346, 0.7277, 0.9011], ["Be", 0.591, 0.6042, 0.7829], ["O", 0.057, 0.1631, 0.7919], ["Be", 0.2849, 0.4154, 0.5179], ["Be", 0.2384, 0.4834, 0.6409], ["O", 0.8198, 0.1993, 0.7856], ["O", 0.3622, 0.3663, 0.9719], ["Ti", 0.5364, 0.9909, 0.6809], ["O", 0.7203, 0.5743, 0.7987]]}, "structure_after_r2scan": {"lattice_angstrom": [[11.782, 0.0, 0.0], [0.0, 11.782, 0.0], [0.0, 0.0, 31.86]], "sites_fractional": [["Ga", 0.0183, 0.9998, 0.4662], ["In", 0.2569, 0.2628, 0.4565], ["Ga", 0.9769, 0.4883, 0.4554], ["In", 0.2907, 0.7798, 0.4681], ["Ga", 0.4927, 0.0035, 0.4502], ["In", 0.7797, 0.2494, 0.4589], ["Ga", 0.4963, 0.4502, 0.4687], ["In", 0.7583, 0.8007, 0.4749], ["As", 0.1096, 0.3778, 0.4128], ["As", 0.3748, 0.1301, 0.4094], ["As", 0.1227, 0.8645, 0.4214], ["As", 0.4039, 0.6279, 0.4228], ["As", 0.6217, 0.3615, 0.4168], ["As", 0.9065, 0.1206, 0.4143], ["As", 0.6212, 0.8747, 0.4147], ["As", 0.869, 0.6418, 0.4214], ["Ga", 0.0029, 0.2517, 0.3672], ["In", 0.2405, 0.9921, 0.3695], ["Ga", 0.9978, 0.7481, 0.3722], ["In", 0.2588, 0.5122, 0.3738], ["Ga", 0.5012, 0.2506, 0.3679], ["In", 0.7555, 0.004, 0.3705], ["Ga", 0.501, 0.7478, 0.3707], ["In", 0.7481, 0.5047, 0.3722], ["As", 0.1151, 0.125, 0.3236], ["As", 0.385, 0.375, 0.3236], ["As", 0.1151, 0.625, 0.3236], ["As", 0.385, 0.875, 0.3236], ["As", 0.6151, 0.125, 0.3236], ["As", 0.885, 0.375, 0.3236], ["As", 0.6151, 0.625, 0.3236], ["As", 0.885, 0.875, 0.3236], ["Ga", 0.0, 0.0, 0.2773], ["In", 0.25, 0.25, 0.2773], ["Ga", 0.0, 0.5, 0.2773], ["In", 0.25, 0.75, 0.2773], ["Ga", 0.5, 0.0, 0.2773], ["In", 0.75, 0.25, 0.2773], ["Ga", 0.5, 0.5, 0.2773], ["In", 0.75, 0.75, 0.2773], ["As", 0.1151, 0.375, 0.2311], ["As", 0.385, 0.125, 0.2311], ["As", 0.1151, 0.875, 0.2311], ["As", 0.385, 0.625, 0.2311], ["As", 0.6151, 0.375, 0.2311], ["As", 0.885, 0.125, 0.2311], ["As", 0.6151, 0.875, 0.2311], ["As", 0.885, 0.625, 0.2311], ["Ga", 0.0, 0.25, 0.1849], ["In", 0.25, 0.0, 0.1849], ["Ga", 0.0, 0.75, 0.1849], ["In", 0.25, 0.5, 0.1849], ["Ga", 0.5, 0.25, 0.1849], ["In", 0.75, 0.0, 0.1849], ["Ga", 0.5, 0.75, 0.1849], ["In", 0.75, 0.5, 0.1849], ["As", 0.1151, 0.125, 0.1387], ["As", 0.385, 0.375, 0.1387], ["As", 0.1151, 0.625, 0.1387], ["As", 0.385, 0.875, 0.1387], ["As", 0.6151, 0.125, 0.1387], ["As", 0.885, 0.375, 0.1387], ["As", 0.6151, 0.625, 0.1387], ["As", 0.885, 0.875, 0.1387], ["Ga", 0.0002, 0.0002, 0.0905], ["In", 0.2505, 0.2419, 0.0908], ["Ga", 0.0036, 0.4949, 0.0933], ["In", 0.2558, 0.7447, 0.0933], ["Ga", 0.4999, 0.0023, 0.0909], ["In", 0.7425, 0.2554, 0.0916], ["Ga", 0.5029, 0.4964, 0.0917], ["In", 0.7539, 0.7518, 0.093], ["As", 0.1192, 0.3733, 0.0454], ["As", 0.3616, 0.0961, 0.0403], ["As", 0.1219, 0.8618, 0.0449], ["As", 0.3948, 0.6271, 0.0462], ["As", 0.5979, 0.3642, 0.042], ["As", 0.881, 0.1329, 0.0454], ["As", 0.6379, 0.8959, 0.047], ["As", 0.8857, 0.6182, 0.049], ["Ga", 0.9704, 0.2831, 0.0014], ["In", 0.2551, 0.9348, 0.9827], ["Ga", 0.0397, 0.6985, 0.0075], ["In", 0.2682, 0.4897, 0.001], ["Ga", 0.4381, 0.2503, 0.9988], ["In", 0.7522, 0.0233, 0.99], ["Ga", 0.5283, 0.7567, 0.0097], ["In", 0.7424, 0.4999, 0.0051], ["Ti", 0.919, 0.101, 0.7575], ["O", 0.8809, 0.4171, 0.7765], ["O", 0.773, 0.5429, 0.94], ["Be", 0.915, 0.4846, 0.7375], ["O", 0.5928, 0.621, 0.734], ["O", 0.7223, 0.3628, 0.8299], ["O", 0.0741, 0.8612, 0.6865], ["Be", 0.3612, 0.6967, 0.8163], ["Ti", 0.9942, 0.8776, 0.9285], ["O", 0.7184, 0.7456, 0.8536], ["O", 0.8907, 0.5581, 0.6294], ["Be", 0.545, 0.0472, 0.5816], ["Be", 0.8326, 0.4189, 0.528], ["Be", 0.1881, 0.4488, 0.8036], ["O", 0.4958, 0.9318, 0.5616], ["O", 0.1632, 0.1893, 0.5959], ["O", 0.2045, 0.3191, 0.8008], ["Be", 0.0073, 0.0669, 0.9599], ["O", 0.4315, 0.3827, 0.8714], ["Be", 0.6461, 0.4692, 0.8264], ["O", 0.9014, 0.7719, 0.6029], ["Be", 0.0363, 0.5556, 0.6154], ["O", 0.1066, 0.9868, 0.9525], ["O", 0.3314, 0.5698, 0.8349], ["Be", 0.1581, 0.1573, 0.644], ["O", 0.5113, 0.4118, 0.594], ["O", 0.3805, 0.3643, 0.7505], ["O", 0.4776, 0.637, 0.566], ["O", 0.0606, 0.0453, 0.7282], ["O", 0.9079, 0.8087, 0.8113], ["Ti", 0.5404, 0.5541, 0.6193], ["Ti", 0.5036, 0.3354, 0.9162], ["O", 0.4354, 0.0855, 0.699], ["Ti", 0.959, 0.2143, 0.8921], ["Be", 0.3754, 0.9857, 0.5276], ["O", 0.3768, 0.1224, 0.5248], ["O", 0.8999, 0.9665, 0.6539], ["Be", 0.8053, 0.5625, 0.5905], ["Be", 0.8091, 0.0593, 0.6701], ["O", 0.2538, 0.5287, 0.537], ["Be", 0.2179, 0.7834, 0.8869], ["Be", 0.5003, 0.6029, 0.6989], ["O", 0.1571, 0.652, 0.7136], ["O", 0.4601, 0.885, 0.6422], ["Be", 0.3116, 0.4632, 0.7282], ["Be", 0.8431, 0.5389, 0.7946], ["O", 0.8784, 0.7475, 0.6885], ["O", 0.4752, 0.1887, 0.9458], ["Be", 0.6655, 0.5158, 0.7178], ["O", 0.6121, 0.3927, 0.7349], ["O", 0.1234, 0.5019, 0.8418], ["Be", 0.7584, 0.2701, 0.6561], ["O", 0.8753, 0.3887, 0.484], ["Be", 0.5576, 0.006, 0.8526], ["Be", 0.4088, 0.7718, 0.6575], ["Be", 0.07, 0.2905, 0.606], ["Be", 0.6312, 0.1673, 0.6332], ["O", 0.5519, 0.4661, 0.9424], ["O", 0.6397, 0.7478, 0.5236], ["Be", 0.979, 0.7087, 0.7918], ["Be", 0.7976, 0.3255, 0.7928], ["O", 0.0496, 0.5681, 0.4975], ["O", 0.8182, 0.1811, 0.8715], ["Ti", 0.5538, 0.8405, 0.7787], ["O", 0.2611, 0.9731, 0.5529], ["O", 0.2884, 0.7853, 0.8437], ["Be", 0.2976, 0.6696, 0.714], ["O", 0.6429, 0.2762, 0.8997], ["O", 0.7697, 0.1575, 0.6267], ["O", 0.1826, 0.6549, 0.8987], ["Be", 0.0943, 0.6226, 0.9332], ["O", 0.0639, 0.254, 0.6599], ["O", 0.915, 0.6232, 0.7613], ["O", 0.4785, 0.8743, 0.7301], ["O", 0.6369, 0.5607, 0.8679], ["Be", 0.9396, 0.2469, 0.6771], ["Be", 0.3051, 0.079, 0.7081], ["Ti", 0.6284, 0.5897, 0.9282], ["O", 0.2242, 0.2903, 0.5215], ["O", 0.9049, 0.9828, 0.9606], ["O", 0.8766, 0.9386, 0.7354], ["Be", 0.9162, 0.6929, 0.6457], ["O", 0.3969, 0.9171, 0.4852], ["O", 0.3153, 0.5523, 0.6188], ["O", 0.5943, 0.1453, 0.556], ["O", 0.9973, 0.1973, 0.9508], ["Ti", 0.009, 0.9449, 0.8445], ["O", 0.0095, 0.4633, 0.7022], ["O", 0.0961, 0.8599, 0.882], ["O", 0.6959, 0.9541, 0.5247], ["O", 0.3188, 0.7903, 0.5939], ["O", 0.522, 0.4769, 0.8028], ["Be", 0.8508, 0.6544, 0.7197], ["Be", 0.2167, 0.5845, 0.8606], ["O", 0.7513, 0.3359, 0.5534], ["O", 0.5567, 0.0668, 0.628], ["O", 0.1127, 0.0891, 0.5012], ["Be", 0.7533, 0.3182, 0.8743], ["O", 0.0033, 0.5211, 0.9195], ["Ti", 0.4437, 0.8506, 0.9168], ["O", 0.2124, 0.0677, 0.6699], ["O", 0.2563, 0.9557, 0.7324], ["Be", 0.6003, 0.63, 0.5418], ["O", 0.1355, 0.9352, 0.8071], ["Be", 0.6957, 0.1427, 0.8926], ["O", 0.5106, 0.9374, 0.8158], ["Ti", 0.948, 0.9183, 0.6029], ["Be", 0.0928, 0.3865, 0.6716], ["Be", 0.3363, 0.8457, 0.7306], ["O", 0.2207, 0.7358, 0.528], ["O", 0.3018, 0.7385, 0.7674], ["O", 0.106, 0.7136, 0.7963], ["O", 0.6225, 0.6633, 0.9804], ["O", 0.2706, 0.1608, 0.7492], ["Be", 0.42, 0.8748, 0.5968], ["O", 0.88, 0.3946, 0.9815], ["Be", 0.043, 0.7359, 0.5964], ["O", 0.8813, 0.5703, 0.8429], ["O", 0.8742, 0.1522, 0.7012], ["O", 0.8881, 0.8844, 0.8844], ["Ti", 0.5958, 0.3842, 0.5487], ["O", 0.6612, 0.0791, 0.8495], ["Be", 0.4242, 0.4773, 0.8374], ["O", 0.8947, 0.9233, 0.4911], ["Be", 0.2154, 0.8525, 0.5661], ["Be", 0.8799, 0.4559, 0.9369], ["O", 0.8685, 0.3707, 0.8973], ["O", 0.5913, 0.5129, 0.5133], ["O", 0.3446, 0.4165, 0.474], ["O", 0.5155, 0.3105, 0.5103], ["O", 0.7911, 0.1393, 0.5134], ["O", 0.3125, 0.7772, 0.6882], ["O", 0.5733, 0.1083, 0.481], ["Be", 0.6039, 0.8689, 0.5379], ["Be", 0.1823, 0.6529, 0.7642], ["O", 0.0339, 0.3064, 0.8547], ["O", 0.0183, 0.078, 0.8744], ["Be", 0.5406, 0.0817, 0.931], ["Be", 0.5036, 0.4016, 0.7622], ["Be", 0.1313, 0.5199, 0.7168], ["Be", 0.292, 0.2793, 0.7672], ["Be", 0.1515, 0.6131, 0.5271], ["O", 0.8833, 0.0253, 0.5683], ["O", 0.495, 0.9925, 0.8975], ["O", 0.0594, 0.6222, 0.57], ["O", 0.0604, 0.6743, 0.6418], ["O", 0.5882, 0.4903, 0.6699], ["Be", 0.096, 0.2611, 0.8153], ["O", 0.4954, 0.6725, 0.6547], ["Ti", 0.2159, 0.1335, 0.5415], ["Be", 0.8756, 0.4744, 0.6694], ["Be", 0.5912, 0.3668, 0.6887], ["O", 0.5174, 0.7035, 0.8108], ["Be", 0.5002, 0.1768, 0.517], ["Ti", 0.9838, 0.4699, 0.8671], ["O", 0.6304, 0.2708, 0.6613], ["Ti", 0.1652, 0.0546, 0.7679], ["O", 0.0906, 0.8587, 0.5872], ["O", 0.1979, 0.5117, 0.7616], ["O", 0.2154, 0.4354, 0.6869], ["Be", 0.6598, 0.0839, 0.5173], ["Be", 0.1999, 0.8071, 0.8072], ["O", 0.8024, 0.5313, 0.707], ["O", 0.2895, 0.8478, 0.9248], ["Be", 0.1165, 0.7393, 0.68], ["O", 0.8606, 0.5335, 0.5477], ["Be", 0.9767, 0.5772, 0.5368], ["Be", 0.7494, 0.6174, 0.8446], ["Be", 0.9405, 0.8742, 0.6935], ["O", 0.8694, 0.0114, 0.8088], ["O", 0.0032, 0.7392, 0.9513], ["Be", 0.8386, 0.8964, 0.783], ["Be", 0.745, 0.9302, 0.7263], ["O", 0.6703, 0.0764, 0.9367], ["Be", 0.8253, 0.9983, 0.5229], ["O", 0.674, 0.5793, 0.5885], ["O", 0.8583, 0.3445, 0.6627], ["Ti", 0.8314, 0.1909, 0.5707], ["O", 0.6934, 0.9997, 0.6912], ["Be", 0.8291, 0.8066, 0.8525], ["Be", 0.1473, 0.9689, 0.6959], ["Be", 0.5896, 0.6993, 0.8567], ["O", 0.3798, 0.5681, 0.7139], ["O", 0.1428, 0.6035, 0.9805], ["O", 0.1033, 0.4359, 0.6218], ["O", 0.9566, 0.262, 0.5799], ["O", 0.7056, 0.8717, 0.7673], ["O", 0.463, 0.8624, 0.9724], ["Be", 0.779, 0.1111, 0.8267], ["Ti", 0.3269, 0.6387, 0.5723], ["O", 0.5265, 0.7257, 0.9002], ["Be", 0.5829, 0.5998, 0.7823], ["O", 0.0479, 0.1578, 0.7909], ["Be", 0.2771, 0.4134, 0.5165], ["Be", 0.2283, 0.4773, 0.6402], ["O", 0.8116, 0.1951, 0.7848], ["O", 0.3621, 0.364, 0.9711], ["Ti", 0.527, 0.986, 0.6798], ["O", 0.7119, 0.5697, 0.7985]]}, "definitions": "The barrier for holes is the channel's valence edge less the insulator's, and that for electrons is the insulator's conduction edge less the channel's. By our own rule, the glass's valence edge passes over one filled level for every 20 anions, which in oxides usually puts it 0.2 to 0.7 eV under the highest, and with nitrogen can put it further. Its conduction edge passes over up to as many empty levels that are spread over fewer than ten atoms.", "run_times": ["r²SCAN and HSE06 on the channel's crystal in our DFT code (8 atoms): 279 s on 16 vCPUs (AMD EPYC).", "melt, quench and vibrations of the glass with PET-MAD, 6 runs (132 atoms): 2,782 to 10,249 s each on 4 vCPUs (AMD EPYC).", "r²SCAN relaxation of the glass in our DFT code, 6 runs (132 atoms): 163 to 365 s each on 16 vCPUs (AMD EPYC, Intel Xeon).", "levels of the glass in our DFT code, once with HSE06 and twice with dielectric-dependent PBE0, 6 runs (132 atoms): 193 to 381 s each on 16 vCPUs (AMD EPYC).", "melt and quench of the insulator on the channel with PET-MAD, 10 runs (287 atoms): 1,102 to 2,551 s each on 16 vCPUs (AMD EPYC, Intel Xeon).", "r²SCAN relaxation of the stack in our DFT code, 10 runs (287 atoms): 243 to 424 s each on 16 vCPUs (AMD EPYC, Intel Xeon)."]}